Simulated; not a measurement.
{"formula": "C12H12I2N2Zn", "space_group": "C2/c", "property": "electric field gradients and quadrupole couplings", "method": {"name": "r²SCAN+rVV10", "program": "dft", "known_error": "In our tests on 74 crystals, 83 quadrupole couplings of various elements lay typically 10% from the measured ones, and within 25% four times in five, though small ones can be far off."}, "notes": ["The gradients are for atoms at rest. Vzz is the tensor's principal value of largest size. A coupling is the size of eQVzz/h, for the isotope's tabulated quadrupole moment Q (Stone, IAEA, INDC(NDS)-0833, 2021). A site's number counts its element's sites in the structure's order.", "Spin–orbit coupling is left out, which can move the gradients at and beside I. In our tests it moved some heavy elements' by next to nothing, and Bi's in Bi₂Se₃ by over half.", "Our tests had no ²H, and no ¹⁴N in a molecule. Where water or a CH₃, NH₃ or NH₄ group turns, a measured coupling is an average, and can be far smaller.", "The remaining notes are on the crystal's structure and ground state.", "In a crystal of molecules, the gap in r²SCAN+rVV10 was typically 35 to 45% narrower than by G₀W₀ in our tests.", "With spin–orbit coupling a gap in r²SCAN+rVV10 is usually too narrow, so it needn't be nearer the real one than the gap without."], "caution": "Some of these results are doubtful; see the notes after them.", "structure": {"cell": {"a": 12.77, "b": 8.18, "c": 13.849, "beta": 104.96}, "sites": [["N", "8f", 0.0498, 0.0878, 0.3472], ["H", "8f", 0.0463, 0.3212, 0.8218], ["H", "8f", 0.041, 0.334, 0.474], ["H", "8f", 0.1443, 0.299, 1.0012], ["H", "8f", 0.1685, 0.3415, 0.4485], ["H", "8f", 0.1571, 0.2686, 0.5664], ["H", "8f", 0.179, 0.0249, 0.08], ["Zn", "4e", 0, 0.2755, 0.25], ["C", "8f", 0.0291, 0.0601, 0.8035], ["C", "8f", 0.0622, 0.2028, 0.8572], ["C", "8f", 0.1019, 0.1018, 0.4442], ["C", "8f", 0.1186, 0.2702, 0.4865], ["C", "8f", 0.1174, 0.19, 0.9571], ["C", "8f", 0.1371, 0.0373, 0.0015], ["I", "8f", 0.1631, 0.4271, 0.2189]], "relaxed_in": "r²SCAN+rVV10", "starting_structure": "a measured one from the Crystallography Open Database"}, "values": {"sites": {"N": {"Vzz_1e21_V_per_m2": -5.93, "asymmetry": 0.13, "isotope": "14N", "quadrupole_coupling_size_MHz": 2.93, "highest_NQR_line_MHz": 2.29}, "H1": {"Vzz_1e21_V_per_m2": 2.85, "asymmetry": 0.09, "isotope": "2H", "quadrupole_coupling_size_MHz": 0.197, "highest_NQR_line_MHz": 0.152}, "H2": {"Vzz_1e21_V_per_m2": 2.76, "asymmetry": 0.03, "isotope": "2H", "quadrupole_coupling_size_MHz": 0.19, "highest_NQR_line_MHz": 0.144}, "H3": {"Vzz_1e21_V_per_m2": 2.79, "asymmetry": 0.03, "isotope": "2H", "quadrupole_coupling_size_MHz": 0.192, "highest_NQR_line_MHz": 0.146}, "H4": {"Vzz_1e21_V_per_m2": 2.75, "asymmetry": 0.02, "isotope": "2H", "quadrupole_coupling_size_MHz": 0.19, "highest_NQR_line_MHz": 0.144}, "H5": {"Vzz_1e21_V_per_m2": 2.76, "asymmetry": 0.04, "isotope": "2H", "quadrupole_coupling_size_MHz": 0.191, "highest_NQR_line_MHz": 0.145}, "H6": {"Vzz_1e21_V_per_m2": 2.77, "asymmetry": 0.06, "isotope": "2H", "quadrupole_coupling_size_MHz": 0.191, "highest_NQR_line_MHz": 0.146}, "Zn": {"Vzz_1e21_V_per_m2": -3.1, "asymmetry": 0.55, "isotope": "67Zn", "quadrupole_coupling_size_MHz": 9.13, "highest_NQR_line_MHz": 2.6}, "C1": {"Vzz_1e21_V_per_m2": 2.35, "asymmetry": 0.97}, "C2": {"Vzz_1e21_V_per_m2": 3.04, "asymmetry": 0.19}, "C3": {"Vzz_1e21_V_per_m2": 3.12, "asymmetry": 0.82}, "C4": {"Vzz_1e21_V_per_m2": 0.96, "asymmetry": 0.36}, "C5": {"Vzz_1e21_V_per_m2": 4.02, "asymmetry": 0.01}, "C6": {"Vzz_1e21_V_per_m2": 2.93, "asymmetry": 0.13}, "I": {"Vzz_1e21_V_per_m2": 38.7, "asymmetry": 0.13, "Vzz_axis": "towards a neighbouring Zn", "isotope": "127I", "quadrupole_coupling_size_MHz": 644, "highest_NQR_line_MHz": 193}}}, "ground_state": {"method": "r²SCAN+rVV10", "program": "dft", "energy_above_hull_meV_per_atom": 138, "magnetic_order": "none"}, "notes_on_the_results": {"notes": ["Among the atoms of I, Vzz lies along 2 different directions.", "By Löwdin's projections, I's p orbital along the axis of Vzz holds 1.73 electrons, and the two across it 1.95 each on average. These counts move charge from anions to cations, so they compare only between sites with like neighbours, and to about 0.03 electron. In our tests such counts followed large changes of a gradient, but not always those of about 10%.", "Where the asymmetry is near 1, Vzz's sign and axis say little.", "The remaining notes are on the crystal's structure and ground state.", "Its volume ends 7% smaller than in the measured structure from which it began. The calculation leaves out thermal and zero-point expansion."]}, "run_times": {"this_property": ["r²SCAN+rVV10 single point with electric field gradients (58 atoms, 64 k-points): 34 s on 16 vCPUs (Intel Xeon).", "r²SCAN+rVV10 single point (58 atoms, 64 k-points): 54 s on 16 vCPUs (Intel Xeon).", "Together these used 23 vCPU-minutes."]}}